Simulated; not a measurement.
{"formula": "SrInAlTe4", "space_group": "P4/nbm", "property": "spin–orbit splittings at the band edges", "method": {"name": "r²SCAN with spin–orbit coupling", "program": "dft", "known_error": "In our tests on 11 semiconductors with no atom heavier than tellurium, r²SCAN's split-off energies were typically 5% under the measured ones (in Carrier and Wei, arXiv:cond-mat/0403409), while its gaps are usually too narrow, and its spin splittings have had only one test against measurement (Sakano et al., arXiv:1205.3005)."}, "notes": ["The bands, and so the gap, were made self-consistent with spin–orbit coupling, with no atom moved.", "The crystal has an inversion, which with time reversal keeps every level twofold, so no band's spins are split.", "Coordinates of k are in the reciprocal axes of the conventional cell.", "The remaining notes are on the crystal's structure and ground state.", "Without spin–orbit coupling, a narrow gap in r²SCAN+rVV10 of a compound of Sb, Te, Hg or Tl can be too wide as well as too narrow.", "With spin–orbit coupling a gap in r²SCAN+rVV10 is usually too narrow, so it needn't be nearer the real one than the gap without."], "values": {"r²SCAN_gap_without_the_coupling_eV": 1.13, "r²SCAN_gap_with_the_coupling_eV": 0.98, "valence_top_at": "near k = (0.17, 0.17, 0)", "conduction_bottom_at": "Z", "valence_spin_splitting_meV": 0, "valence_spin_splitting_coefficient_α_eV_Å": 0, "conduction_spin_splitting_meV": 0, "conduction_spin_splitting_coefficient_α_eV_Å": 0}, "structure": {"origin_choice": 2, "cell": {"a": 8.339, "c": 7.005}, "sites": [["Sr", "2a", 0.25, 0.25, 0], ["In", "2d", 0.75, 0.25, 0.5], ["Al", "2c", 0.75, 0.25, 0], ["Te", "8m", 0.073, 0.927, 0.2329]], "relaxed_in": "r²SCAN+rVV10", "starting_structure": "a calculated one, made by putting other elements into a structure from the Materials Project or the Crystallography Open Database and relaxing it with the learned potential PET-OMat"}, "ground_state": {"method": "r²SCAN+rVV10", "program": "dft", "energy_above_hull_meV_per_atom": 0, "magnetic_order": "none"}, "notes_on_the_results": {"notes": ["Without the coupling, neither edge is a threefold level that lies clear of the other bands, so no split-off energy is given."]}, "run_times": {"this_property": ["r²SCAN single point, 2 runs (14 atoms): 10 s (24 k-points) and 27 s (96 k-points) on 4 vCPUs (AMD EPYC).", "r²SCAN single point with band energies (14 atoms, 24 k-points, bands at 35 k-points): 10 s on 16 vCPUs (AMD EPYC).", "r²SCAN single point with band energies (14 atoms, 24 k-points, bands at 31 k-points): 33 s on 4 vCPUs (AMD EPYC).", "r²SCAN+SOC single point with band energies (14 atoms, 24 k-points, with a search for the band edges over many further k-points): 22 s on 16 vCPUs (AMD EPYC).", "Together these used 13 vCPU-minutes."]}}